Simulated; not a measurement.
{"material": "amorphous SiO₂/largely crystalline HfO₂ with an oxide layer of 75% Sc and 25% Bi", "family": "dipole layers between amorphous silica and largely crystalline hafnia", "design": {"dopant": "Bi", "codopant": "Sc", "share": 75}, "added_cations_1e14_per_cm2": {"Bi": 1.81, "Sc": 5.44}, "method": "Learned potentials made this structure. NEP89 quenched the two films, and PET-MAD relaxed them, and then, with every mass set to 25 u, melted the middle of the stack at 5000 K, held it at 3200 K for 4.5 ps, cooled it to 1400 K in 9 ps and then to 100 K, and relaxed it. r²SCAN at 500 eV (PAW, Γ point, dipole correction) then relaxed it for up to 12 steps, towards 0.12 eV/Å. Atoms tagged 0 stayed where the potentials put them, and those tagged 2 moved as one body. The undoped stacks' and crystalline oxides' values were calculated beforehand in the DFT code, with the same PAW files. A threshold shift is the vacuum step of a blank, which is the same stack with a layer of HfO₂, less this stack's.", "check_against_measurements": "This method missed its check: for six elements, differences between mean shifts were 0.32 V off, where 0.25 was allowed and predicting no change gives 0.44. That supports a large change's direction, and not its size. The other quantities are unchecked. No measured shift was compared for Bi. Measured with Sc alone, in other stacks: −0.05 V for a whole film of its oxide, with fixed charge taken out (Adachi et al., ECS Transactions 11(4), 157, 2007).", "limits": "There is no silicon channel, gate metal or fixed charge, and the layer was put at the interface by hand. The potentials have no explicit long-range electrostatics. PET-MAD's energies favour large dipoles more than r²SCAN's do, so it probably exaggerates differences between layers. The slab's free faces can set its gap. The melt's height is fixed by an assumed volume for each oxide, which the added thickness mostly repeats.", "note": "This is one small glass. Its step scatters from glass to glass by 0.6 to 1.2 V, depending on the layer, so only the mean of many is a prediction. A state's shares are as the DFT code divides it among the atoms, and another division would give other shares.", "zero_of_the_shifts": "The blank only adds HfO₂ to HfO₂, which should shift nothing, yet its vacuum step lies 0.26 ± 0.05 V from that of the stack with no layer, for an unknown cause. So the zero of these shifts is unsure by about that much, and those from the blank were mostly more negative than the measured ones.", "threshold_shift_of_all_cells_V": {"mean": -0.292, "standard_error": 0.066, "cells": 126, "mean_from_the_stack_with_no_layer": -0.022}, "r2SCAN": {"vacuum_step_hafnia_less_silica_eV": -1.003, "slab_gap_eV": 3.706, "highest_filled_state_shares": {"O": 0.95, "Si": 0.0, "Hf": 0.05, "Bi": 0.01, "Sc": 0.0}, "lowest_empty_state_shares": {"O": 0.44, "Si": 0.01, "Hf": 0.09, "Bi": 0.42, "Sc": 0.04}, "threshold_shift_V": -0.498, "largest_force_left_eV_per_angstrom": 0.068, "dopants": {"Bi": {"effective_coordination_number": 4.71, "oxygen_bond_angstrom": 2.311, "share_of_its_oxygens_on_Si": 0.25, "share_of_its_oxygens_on_Hf": 0.83}, "Sc": {"effective_coordination_number": 4.8, "oxygen_bond_angstrom": 2.065, "share_of_its_oxygens_on_Si": 0.6, "share_of_its_oxygens_on_Hf": 0.44}}, "Si_O_Si_bridges": 40, "oxygens_on_one_Si": 16, "O_O_bonds": 0}, "structure_from_the_learned_potentials": {"cell_angstrom": [10.5, 10.5, 29.0], "elements": "O Si O O O O Si O O O Si O O O Si O O Si O Si O Si O O O Si O Si Si O Si Si O O O O Si O O O O O Si O O O O O Si Si Si Si O O O O O O O O Si O O Si Si Si O O Si O Si O O Hf O Hf Hf Hf Hf O Hf O Hf Hf O O Hf O Hf O Hf O Hf O O Hf O O O Hf O Hf O O O O O O O O O O Hf O O O O O O O O O O O Hf Hf Hf O Hf O O Hf O O O O Hf O Hf O Hf O O O Bi Sc Bi O O Sc O O O Sc Sc Sc O O O O Sc O O O", "tags": "01010000100110100100010101110100001000111101111011010101101111101001001111221122122112121211222211111221222112212122211112221221111212111222212111111111111111111111", "positions_angstrom": [[2.121, 7.28, 5.357], [6.57, 8.628, 10.065], [10.264, 1.556, 8.092], [5.117, 5.699, 13.716], [2.691, 8.242, 7.847], [8.355, 8.876, 6.912], [4.831, 10.38, 6.241], [0.05, 10.174, 6.132], [7.159, 2.401, 10.553], [6.27, 8.581, 8.48], [0.687, 0.964, 6.869], [2.777, 9.553, 11.972], [1.482, 2.627, 10.026], [10.127, 7.461, 5.729], [1.284, 9.035, 12.544], [0.096, 8.623, 8.144], [5.405, 4.219, 6.507], [5.401, 5.998, 10.297], [1.073, 3.748, 7.697], [0.381, 2.865, 8.852], [3.674, 9.359, 5.663], [9.147, 5.171, 12.656], [3.021, 3.514, 5.834], [7.98, 10.176, 12.884], [0.8, 4.905, 5.374], [6.254, 4.947, 12.864], [6.438, 3.388, 13.346], [1.499, 2.639, 14.332], [0.868, 6.426, 5.941], [5.898, 4.744, 11.259], [1.425, 3.586, 6.122], [3.498, 0.993, 8.464], [4.831, 1.484, 5.767], [4.603, 10.494, 7.834], [5.224, 9.228, 10.769], [6.742, 6.724, 6.75], [9.913, 8.779, 6.682], [4.023, 2.496, 8.066], [3.566, 0.681, 10.062], [1.693, 4.83, 11.466], [7.97, 9.372, 10.443], [5.975, 0.172, 17.96], [6.857, 8.356, 6.994], [4.111, 6.59, 11.05], [1.606, 7.363, 12.434], [9.555, 3.408, 9.65], [9.791, 5.063, 14.11], [1.055, 6.288, 7.56], [1.03, 6.283, 11.316], [7.824, 7.906, 16.536], [1.317, 7.613, 8.45], [8.924, 10.12, 11.562], [0.813, 2.128, 5.719], [10.409, 9.378, 11.722], [2.126, 0.716, 7.611], [3.729, 3.176, 11.327], [1.634, 2.364, 12.705], [6.137, 9.443, 5.998], [8.994, 3.556, 12.191], [1.309, 7.105, 9.96], [4.117, 10.282, 11.32], [7.653, 5.762, 12.882], [6.917, 8.96, 15.669], [5.452, 5.758, 7.121], [8.712, 2.61, 10.802], [3.242, 7.932, 6.329], [4.287, 6.706, 6.514], [6.632, 7.063, 10.476], [4.372, 2.923, 6.523], [5.309, 5.519, 8.727], [2.149, 3.239, 11.404], [5.039, 8.633, 13.812], [8.014, 2.251, 18.891], [4.222, 6.09, 18.554], [2.57, 3.488, 21.621], [4.32, 4.902, 22.107], [2.559, 9.285, 19.135], [9.545, 3.489, 19.448], [4.32, 10.149, 22.121], [6.074, 6.014, 21.827], [6.066, 9.286, 19.382], [9.569, 3.484, 21.625], [0.82, 4.899, 22.107], [4.282, 1.752, 16.757], [7.95, 3.938, 15.706], [2.57, 0.762, 21.825], [6.066, 4.596, 16.236], [4.319, 8.775, 23.593], [9.471, 9.199, 19.261], [7.816, 3.526, 23.58], [7.572, 1.04, 17.23], [0.922, 6.13, 16.409], [9.571, 2.233, 23.209], [2.569, 8.736, 21.637], [4.316, 3.53, 23.578], [0.821, 10.147, 22.121], [0.834, 9.949, 19.872], [7.831, 10.015, 20.076], [4.271, 4.753, 20.06], [0.833, 6.036, 18.443], [4.275, 3.664, 15.97], [7.822, 4.9, 22.111], [0.82, 6.334, 23.638], [6.196, 2.659, 17.209], [4.32, 1.091, 23.638], [6.067, 3.489, 21.623], [6.068, 8.737, 21.638], [4.278, 2.476, 18.918], [7.845, 4.506, 20.04], [0.821, 1.09, 23.639], [0.823, 3.528, 23.578], [4.992, 7.892, 18.538], [2.57, 7.481, 23.217], [9.769, 4.697, 17.884], [7.826, 6.333, 23.641], [9.57, 0.756, 21.83], [6.072, 0.762, 21.827], [10.463, 2.272, 14.791], [0.842, 4.695, 20.01], [2.502, 7.231, 18.958], [9.364, 7.737, 15.993], [9.571, 6.012, 21.823], [9.568, 8.733, 21.636], [4.32, 6.335, 23.637], [6.212, 3.381, 19.36], [7.819, 10.147, 22.123], [6.07, 2.238, 23.208], [5.986, 4.977, 18.207], [2.572, 3.333, 19.498], [0.881, 2.36, 18.886], [1.91, 4.177, 14.481], [2.571, 2.238, 23.207], [7.338, 6.361, 16.265], [2.569, 6.014, 21.822], [2.62, 4.749, 17.983], [5.024, 0.654, 12.39], [6.368, 10.258, 14.107], [7.82, 1.088, 23.643], [9.572, 7.48, 23.217], [0.82, 8.775, 23.593], [6.072, 7.483, 23.218], [2.968, 0.457, 17.828], [7.815, 8.774, 23.594], [4.259, 9.982, 20.021], [4.387, 8.396, 15.87], [8.586, 2.73, 14.305], [0.976, 0.833, 16.986], [4.55, 6.208, 16.511], [5.024, 0.537, 15.396], [3.88, 7.159, 12.938], [2.826, 7.212, 14.842], [10.118, 7.392, 19.028], [9.94, 6.079, 11.587], [0.891, 8.046, 15.595], [2.781, 5.237, 15.77], [9.293, 5.505, 15.994], [9.351, 1.144, 11.14], [1.078, 9.347, 14.092], [9.291, 0.052, 17.723], [1.464, 9.051, 17.193], [5.524, 2.556, 11.642], [7.716, 8.37, 18.111], [7.674, 1.14, 15.198], [2.41, 1.774, 15.456]]}, "structure_after_r2SCAN": {"cell_angstrom": [10.5, 10.5, 29.0], "elements": "O Si O O O O Si O O O Si O O O Si O O Si O Si O Si O O O Si O Si Si O Si Si O O O O Si O O O O O Si O O O O O Si Si Si Si O O O O O O O O Si O O Si Si Si O O Si O Si O O Hf O Hf Hf Hf Hf O Hf O Hf Hf O O Hf O Hf O Hf O Hf O O Hf O O O Hf O Hf O O O O O O O O O O Hf O O O O O O O O O O O Hf Hf Hf O Hf O O Hf O O O O Hf O Hf O Hf O O O Bi Sc Bi O O Sc O O O Sc Sc Sc O O O O Sc O O O", "tags": "01010000100110100100010101110100001000111101111011010101101111101001001111221122122112121211222211111221222112212122211112221221111212111222212111111111111111111111", "positions_angstrom": [[2.121, 7.28, 5.357], [6.602, 8.661, 10.046], [10.264, 1.556, 8.092], [5.141, 5.809, 13.667], [2.691, 8.242, 7.847], [8.355, 8.876, 6.912], [4.831, 10.38, 6.241], [0.05, 10.174, 6.132], [7.114, 2.465, 10.44], [6.27, 8.581, 8.48], [0.687, 0.964, 6.869], [2.832, 9.524, 11.912], [1.466, 2.624, 10.014], [10.127, 7.461, 5.729], [1.277, 9.119, 12.431], [0.096, 8.623, 8.144], [5.405, 4.219, 6.507], [5.38, 6.066, 10.261], [1.073, 3.748, 7.697], [0.381, 2.865, 8.852], [3.674, 9.359, 5.663], [9.114, 5.256, 12.504], [3.021, 3.514, 5.834], [8.016, 10.254, 12.763], [0.8, 4.905, 5.374], [6.239, 5.035, 12.788], [6.41, 3.479, 13.266], [1.494, 2.803, 14.213], [0.868, 6.426, 5.941], [5.867, 4.804, 11.203], [1.425, 3.586, 6.122], [3.498, 0.993, 8.464], [4.831, 1.484, 5.767], [4.603, 10.494, 7.834], [5.276, 9.292, 10.753], [6.742, 6.724, 6.75], [9.913, 8.779, 6.682], [4.023, 2.496, 8.066], [3.555, 0.71, 10.056], [1.625, 4.877, 11.408], [8.01, 9.41, 10.345], [5.94, 0.363, 17.755], [6.857, 8.356, 6.994], [4.087, 6.665, 10.989], [1.509, 7.434, 12.409], [9.537, 3.472, 9.558], [9.803, 5.146, 13.928], [1.055, 6.288, 7.56], [0.994, 6.34, 11.28], [7.808, 8.069, 16.356], [1.317, 7.613, 8.45], [8.95, 10.198, 11.444], [0.813, 2.128, 5.719], [10.442, 9.473, 11.56], [2.126, 0.716, 7.611], [3.702, 3.275, 11.25], [1.619, 2.411, 12.622], [6.137, 9.443, 5.998], [8.936, 3.643, 12.054], [1.367, 7.16, 9.959], [4.149, 10.319, 11.288], [7.634, 5.848, 12.782], [6.894, 9.134, 15.521], [5.452, 5.758, 7.121], [8.667, 2.679, 10.685], [3.242, 7.932, 6.329], [4.287, 6.706, 6.514], [6.631, 7.102, 10.475], [4.372, 2.923, 6.523], [5.309, 5.519, 8.727], [2.126, 3.307, 11.35], [5.067, 8.756, 13.682], [8.001, 2.483, 18.646], [4.214, 6.285, 18.315], [2.535, 3.729, 21.366], [4.286, 5.143, 21.851], [2.519, 9.472, 18.935], [9.509, 3.728, 19.209], [4.285, 10.39, 21.865], [6.04, 6.255, 21.571], [6.041, 9.476, 19.173], [9.534, 3.725, 21.37], [0.785, 5.14, 21.851], [4.248, 1.93, 16.564], [7.944, 4.109, 15.544], [2.535, 1.003, 21.569], [6.039, 4.782, 15.984], [4.284, 9.016, 23.337], [9.442, 9.39, 19.055], [7.781, 3.768, 23.324], [7.534, 1.225, 17.039], [0.898, 6.306, 16.169], [9.536, 2.474, 22.953], [2.535, 8.977, 21.381], [4.282, 3.771, 23.322], [0.786, 10.388, 21.865], [0.795, 10.186, 19.635], [7.8, 10.253, 19.827], [4.241, 4.958, 19.816], [0.827, 6.261, 18.205], [4.244, 3.863, 15.783], [7.787, 5.141, 21.855], [0.785, 6.575, 23.382], [6.173, 2.838, 16.976], [4.286, 1.332, 23.382], [6.032, 3.73, 21.367], [6.033, 8.978, 21.382], [4.237, 2.692, 18.669], [7.809, 4.739, 19.782], [0.786, 1.331, 23.383], [0.788, 3.769, 23.322], [5.009, 8.069, 18.31], [2.536, 7.722, 22.961], [9.744, 4.936, 17.66], [7.791, 6.574, 23.385], [9.535, 0.998, 21.574], [6.038, 1.003, 21.571], [10.466, 2.457, 14.699], [0.82, 4.919, 19.761], [2.505, 7.428, 18.722], [9.34, 7.915, 15.802], [9.537, 6.253, 21.567], [9.534, 8.974, 21.38], [4.285, 6.576, 23.381], [6.192, 3.591, 19.109], [7.784, 10.388, 21.867], [6.036, 2.479, 22.952], [5.952, 5.161, 17.954], [2.539, 3.555, 19.257], [0.855, 2.588, 18.622], [1.916, 4.343, 14.265], [2.536, 2.479, 22.951], [7.316, 6.537, 16.059], [2.534, 6.255, 21.566], [2.597, 4.961, 17.738], [5.03, 0.749, 12.318], [6.388, 10.414, 13.963], [7.786, 1.329, 23.387], [9.537, 7.721, 22.961], [0.786, 9.016, 23.337], [6.037, 7.724, 22.962], [2.936, 0.621, 17.624], [7.781, 9.015, 23.338], [4.234, 10.173, 19.782], [4.37, 8.606, 15.734], [8.593, 2.888, 14.166], [0.926, 1.014, 16.81], [4.527, 6.424, 16.286], [5.022, 0.708, 15.218], [3.884, 7.32, 12.86], [2.818, 7.428, 14.678], [10.12, 7.589, 18.852], [9.884, 6.163, 11.42], [0.867, 8.224, 15.415], [2.766, 5.411, 15.574], [9.27, 5.683, 15.792], [9.328, 1.228, 11.015], [1.056, 9.554, 13.941], [9.263, 0.245, 17.515], [1.421, 9.205, 17.023], [5.491, 2.653, 11.545], [7.714, 8.532, 17.928], [7.674, 1.297, 15.008], [2.419, 1.971, 15.321]]}, "run_times": ["melt and quench of 2 cells with the learned potential PET-MAD, 64 runs (164 atoms): 3,296 to 5,388 s each on 4 vCPUs (AMD EPYC).", "r²SCAN relaxation, 126 runs (164 atoms): 92 to 1,962 s each on 16 vCPUs (AMD EPYC, Intel Xeon).", "HSE06 single point, 4 runs (164 atoms): 405 to 858 s each on 16 vCPUs (AMD EPYC, Intel Xeon)."]}